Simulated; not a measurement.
{"formula": "LaPt4Sn", "space_group": "F-43m", "property": "plasma frequency and Fermi velocity", "method": {"name": "r²SCAN", "program": "The DFT code and BoltzTraP2 26.3.1", "known_error": "In our tests on 28 metals, its plasma frequencies missed the measured ones by 13% in the median and were mostly too high, most of all in the magnets Fe and FeSn, at 1.7 and 2.6 times the measured."}, "notes": ["BoltzTraP2 interpolated the bands from 72 irreducible k-points. The sums over the Fermi surface are at 300 K, without spin–orbit coupling. The plasma frequency is Drude's, unscreened. All electrons are taken to have one mean free path λ, which isn't calculated. Correlations that make electrons heavier are left out."], "values": {"plasma_frequency_eV": 3.37, "rms_fermi_velocity_1e5_m_per_s": 3.53, "resistivity_times_mean_free_path_1e-16_ohm_m2": 16.4}, "structure": {"cell": {"a": 7.709}, "sites": [["La", "4a", 0, 0, 0], ["Pt", "16e", 0.6245, 0.6245, 0.6245], ["Sn", "4c", 0.25, 0.25, 0.25]], "relaxed_in": "r²SCAN", "starting_structure": "a calculated one from the Alexandria database"}, "ground_state": {"method": "r²SCAN", "program": "dft", "energy_above_hull_meV_per_atom": 99, "magnetic_order": "none"}, "notes_on_the_results": {"notes": ["On their own k-mesh, these sums have 0.67 states per eV and atom at the Fermi level."]}, "run_times": {"this_property": ["r²SCAN single point with band energies, 3 runs (6 atoms, 7×7×7 k-mesh): from 10 s (bands at 35 k-points) to 42 s (bands at 320 k-points) on 4 vCPUs (AMD EPYC), summing to 64 s.", "BoltzTraP2, band interpolation and Boltzmann transport, 2 runs (6 atoms, 4 bands): 5 s (72 irreducible k-points) and 6 s (35 irreducible k-points) on 4 vCPUs (AMD EPYC).", "Together these used 5.0 vCPU-minutes."]}}